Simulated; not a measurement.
{"material": "amorphous Al₂Ba₂O₅ on GaN", "family": "amorphous insulators on GaN and silicon carbide", "design": {"channel": "GaN", "host": "Al", "guest": "Ba", "share": 0.5, "nitrogen": 0}, "what": "one cell of amorphous Al₂Ba₂O₅", "formula": "Al24Ba24O60", "method": "Quenched from the melt with the learned potential PET-MAD, which also gave the vibrations, and relaxed with its cell in r²SCAN (our DFT code). The gap with vibrations is from one snapshot, so its difference from the gap at rest is noisy. A gap is at Γ. It passes over one filled level for every 20 anions, and up to as many empty ones that are spread over fewer than ten atoms. Our DFT code is version 0.2.0, and VASP is version 6.6.1, in our patched build r10. PET-MAD gives forces in two ways, as the gradient of its energy and by a quicker direct prediction, which needn't agree with it. This cell was quenched with the gradient, and the glasses in the method's own check against measurements with the direct forces. The optical permittivity is from r²SCAN in VASP.", "check_against_measurements": {"summary": "Barriers for holes were compared with 18 photoemission values from three groups, mostly of simple oxides on GaN. A change of insulator within one group's values was 0.63 eV off, against 1.03 eV for predicting no change, but among the metal oxides alone it was hardly better than predicting no change. Barriers for electrons failed the same check (1.6 eV off, no better than no change), and oxynitrides, the interface's own dipole and the other properties are unchecked.", "properties": {"barrier for holes": {"bar": "missed, with an error in a change of 0.63 eV, where 0.5 was allowed and predicting no change gives 1.03", "least_change_taken_as_resolved": "0.65 eV"}}, "failed": {"barrier for electrons": "an error in a change of 1.63 eV, against a bar of 0.50 and 1.60 for predicting no change"}}, "known_limit": "Against 12 measured cases on GaN and SiC, ten of this method's conduction edges were within about 0.8 eV, as often high as low. MgO's was about 3 eV too low, and that of an oxide of Al and Ti 1.5 eV too high. So a change in the barrier for electrons between insulators was no better than predicting none.", "caveats": ["By our own rule, a cell is partly crystallised if its cations' strongest Bragg peak is over half a perfect crystal's. Glassy ones have 0.15 to 0.4 of it, and some lie between.", "The hybrid's gaps of these glasses can miss those of real films by about 2 eV either way. Silica's is 9.9 eV against a measured 8.9 (Afanas'ev and Stesmans, 2000), and MgO's barriers on GaN are 2.3 eV for holes and 0.1 for electrons, against a measured 1.2 and 2.8 (Supardan and colleagues, 2019)."], "quench_ps": 14.1, "partly_crystallised": false, "density_g_cm3": 4.363, "optical_permittivity_zz": 3.014, "gap_ev": {"r2scan": 3.718, "hse06": 4.66, "dielectric_dependent_pbe0": 6.122, "dielectric_dependent_pbe0_with_vibrations": 5.977}, "cations": {"Al": {"anions_around": 4.0, "median_bond_angstrom": 1.767}, "Ba": {"anions_around": 5.958, "median_bond_angstrom": 2.744}}, "largest_force_left_ev_angstrom": 0.018, "structure_from_learned_potential": {"lattice_angstrom": [[12.35, 0.0, 0.0], [0.0, 12.35, 0.0], [0.0, 0.0, 12.35]], "sites_fractional": [["O", 0.066, 0.6447, 0.3381], ["Al", 0.1562, 0.91, 0.1108], ["O", 0.166, 0.4645, 0.248], ["O", 0.6776, 0.4301, 0.5052], ["Al", 0.1657, 0.488, 0.109], ["Al", 0.6845, 0.602, 0.9957], ["O", 0.1358, 0.2186, 0.8478], ["Ba", 0.9501, 0.2703, 0.3959], ["Al", 0.4637, 0.9003, 0.7218], ["O", 0.6663, 0.2522, 0.0151], ["O", 0.3534, 0.8221, 0.6859], ["Ba", 0.1892, 0.4296, 0.853], ["Al", 0.95, 0.8309, 0.7445], ["Ba", 0.4595, 0.6521, 0.1958], ["O", 0.941, 0.8549, 0.8825], ["O", 0.9567, 0.9628, 0.6896], ["Al", 0.3266, 0.8668, 0.2967], ["Al", 0.7227, 0.1542, 0.9279], ["O", 0.7826, 0.848, 0.1449], ["O", 0.8202, 0.0824, 0.0007], ["O", 0.5083, 0.3139, 0.1858], ["O", 0.7767, 0.5985, 0.1095], ["O", 0.0882, 0.4316, 0.4578], ["O", 0.0696, 0.7715, 0.6869], ["O", 0.3763, 0.6686, 0.9987], ["Al", 0.5053, 0.0832, 0.8112], ["Ba", 0.3745, 0.188, 0.6131], ["Ba", 0.4785, 0.65, 0.8309], ["O", 0.5111, 0.0304, 0.6717], ["O", 0.2741, 0.7324, 0.2909], ["O", 0.7957, 0.1345, 0.5683], ["O", 0.0509, 0.4601, 0.0314], ["O", 0.9555, 0.6144, 0.8062], ["Al", 0.3982, 0.4741, 0.6296], ["Ba", 0.1761, 0.2083, 0.0763], ["Ba", 0.2103, 0.9044, 0.8046], ["Ba", 0.9421, 0.75, 0.4787], ["O", 0.1691, 0.6663, 0.8728], ["O", 0.8416, 0.3571, 0.6261], ["O", 0.7804, 0.2023, 0.7986], ["Ba", 0.2008, 0.0765, 0.3714], ["O", 0.6702, 0.7126, 0.2931], ["Al", 0.2421, 0.6999, 0.9935], ["Ba", 0.9654, 0.6714, 0.013], ["O", 0.2912, 0.4983, 0.5394], ["O", 0.4693, 0.2169, 0.7995], ["O", 0.7587, 0.6668, 0.8944], ["O", 0.8364, 0.5857, 0.4971], ["Ba", 0.9812, 0.067, 0.8858], ["Al", 0.145, 0.7072, 0.2365], ["O", 0.7341, 0.302, 0.2412], ["Ba", 0.2771, 0.7248, 0.524], ["Al", 0.8216, 0.6419, 0.7712], ["Al", 0.6355, 0.2474, 0.1558], ["O", 0.7421, 0.5512, 0.6957], ["O", 0.468, 0.3661, 0.5555], ["Al", 0.1618, 0.4487, 0.5761], ["Ba", 0.6455, 0.9267, 0.3049], ["O", 0.5807, 0.8212, 0.7283], ["Al", 0.0587, 0.5003, 0.3354], ["O", 0.2287, 0.8418, 0.0081], ["O", 0.6157, 0.716, 0.0577], ["Ba", 0.7409, 0.5118, 0.3095], ["Ba", 0.722, 0.9732, 0.6867], ["O", 0.5126, 0.511, 0.3634], ["O", 0.9838, 0.1847, 0.6713], ["O", 0.6036, 0.5017, 0.9416], ["Ba", 0.4226, 0.9574, 0.0609], ["Al", 0.7913, 0.4804, 0.58], ["O", 0.3825, 0.1898, 0.3457], ["O", 0.1613, 0.0876, 0.6432], ["Al", 0.1218, 0.2142, 0.709], ["O", 0.7788, 0.909, 0.4905], ["O", 0.3927, 0.4626, 0.7681], ["O", 0.1836, 0.3214, 0.6421], ["Al", 0.446, 0.1854, 0.2176], ["Al", 0.8452, 0.2255, 0.6709], ["Ba", 0.3402, 0.4004, 0.3407], ["Al", 0.0242, 0.0559, 0.6107], ["Al", 0.7186, 0.7243, 0.1622], ["Al", 0.0836, 0.6468, 0.7575], ["O", 0.2982, 0.9119, 0.4272], ["O", 0.0728, 0.8203, 0.1849], ["O", 0.0896, 0.0177, 0.0511], ["Ba", 0.6455, 0.2239, 0.4111], ["Al", 0.5445, 0.4746, 0.4933], ["O", 0.626, 0.0581, 0.8815], ["O", 0.7957, 0.0888, 0.3485], ["Ba", 0.7326, 0.8734, 0.9475], ["O", 0.5015, 0.5717, 0.5929], ["O", 0.172, 0.6366, 0.1077], ["O", 0.4182, 0.9712, 0.8446], ["O", 0.938, 0.4447, 0.2879], ["Al", 0.8412, 0.0352, 0.4684], ["Ba", 0.9152, 0.0174, 0.1818], ["O", 0.1274, 0.5453, 0.6729], ["O", 0.8317, 0.7661, 0.6941], ["O", 0.0297, 0.1957, 0.2271], ["Ba", 0.4505, 0.347, 0.9841], ["O", 0.5787, 0.122, 0.2133], ["O", 0.3697, 0.1523, 0.104], ["Ba", 0.9015, 0.3447, 0.1123], ["Ba", 0.659, 0.7134, 0.559], ["Ba", 0.6272, 0.3809, 0.7694], ["O", 0.4577, 0.8595, 0.2444], ["O", 0.9872, 0.0398, 0.4755], ["O", 0.2721, 0.416, 0.051], ["O", 0.2539, 0.9546, 0.2066]]}, "structure_after_r2scan": {"lattice_angstrom": [[12.607, -0.159, -0.126], [-0.159, 12.362, -0.123], [-0.126, -0.123, 11.978]], "sites_fractional": [["O", 0.0694, 0.648, 0.3429], ["Al", 0.1561, 0.9147, 0.1128], ["O", 0.1659, 0.4697, 0.2522], ["O", 0.6723, 0.4183, 0.5096], ["Al", 0.1698, 0.4933, 0.1106], ["Al", 0.6855, 0.604, 0.9962], ["O", 0.1407, 0.2191, 0.8529], ["Ba", 0.9414, 0.2774, 0.398], ["Al", 0.4666, 0.8935, 0.7145], ["O", 0.6646, 0.2513, 0.0117], ["O", 0.3547, 0.8124, 0.685], ["Ba", 0.189, 0.4352, 0.8526], ["Al", 0.9506, 0.831, 0.7442], ["Ba", 0.4607, 0.6596, 0.2002], ["O", 0.9377, 0.8574, 0.886], ["O", 0.9588, 0.9615, 0.6873], ["Al", 0.3269, 0.8729, 0.309], ["Al", 0.7268, 0.1549, 0.927], ["O", 0.789, 0.8464, 0.1538], ["O", 0.8218, 0.086, 0.0041], ["O", 0.5118, 0.3126, 0.1868], ["O", 0.777, 0.6002, 0.1139], ["O", 0.0818, 0.4323, 0.4581], ["O", 0.0671, 0.7721, 0.6864], ["O", 0.3756, 0.6962, 0.003], ["Al", 0.5139, 0.0799, 0.8021], ["Ba", 0.3753, 0.1744, 0.5998], ["Ba", 0.4759, 0.6496, 0.8319], ["O", 0.5161, 0.0215, 0.6594], ["O", 0.2745, 0.7372, 0.3006], ["O", 0.7975, 0.1307, 0.5706], ["O", 0.0582, 0.4558, 0.0294], ["O", 0.955, 0.6157, 0.8055], ["Al", 0.3959, 0.4657, 0.632], ["Ba", 0.1773, 0.2168, 0.0798], ["Ba", 0.2168, 0.9097, 0.7933], ["Ba", 0.9288, 0.7478, 0.4712], ["O", 0.1685, 0.6652, 0.8728], ["O", 0.8472, 0.3536, 0.6173], ["O", 0.7882, 0.2081, 0.8024], ["Ba", 0.1927, 0.0786, 0.3688], ["O", 0.6716, 0.712, 0.3029], ["Al", 0.241, 0.7096, 0.9937], ["Ba", 0.9651, 0.675, 0.0183], ["O", 0.2917, 0.4964, 0.539], ["O", 0.4793, 0.2125, 0.7887], ["O", 0.7628, 0.6682, 0.8966], ["O", 0.8292, 0.5778, 0.4913], ["Ba", 0.982, 0.0689, 0.8894], ["Al", 0.1478, 0.7117, 0.2413], ["O", 0.7345, 0.2971, 0.2446], ["Ba", 0.2546, 0.7187, 0.5256], ["Al", 0.8231, 0.6419, 0.7701], ["Al", 0.634, 0.2451, 0.1551], ["O", 0.7453, 0.5443, 0.6979], ["O", 0.4599, 0.3586, 0.5512], ["Al", 0.1633, 0.448, 0.5743], ["Ba", 0.6463, 0.9293, 0.3022], ["O", 0.58, 0.8152, 0.7235], ["Al", 0.0572, 0.5031, 0.3348], ["O", 0.2206, 0.8504, 0.0022], ["O", 0.6197, 0.7174, 0.0613], ["Ba", 0.7335, 0.5026, 0.3043], ["Ba", 0.7247, 0.9644, 0.6849], ["O", 0.5147, 0.5144, 0.3682], ["O", 0.9863, 0.1849, 0.6734], ["O", 0.6006, 0.5038, 0.9424], ["Ba", 0.4175, 0.9536, 0.0611], ["Al", 0.7899, 0.4744, 0.5789], ["O", 0.3772, 0.1911, 0.3427], ["O", 0.1586, 0.0885, 0.6398], ["Al", 0.1248, 0.2149, 0.7096], ["O", 0.779, 0.9079, 0.4849], ["O", 0.3866, 0.4563, 0.7746], ["O", 0.1829, 0.3225, 0.6413], ["Al", 0.4445, 0.185, 0.2148], ["Al", 0.8505, 0.2262, 0.6725], ["Ba", 0.3436, 0.4012, 0.3314], ["Al", 0.0224, 0.0565, 0.6078], ["Al", 0.7222, 0.7237, 0.1705], ["Al", 0.0808, 0.6475, 0.7563], ["O", 0.2897, 0.9219, 0.4392], ["O", 0.0769, 0.8222, 0.188], ["O", 0.0909, 0.0245, 0.0612], ["Ba", 0.6467, 0.2167, 0.4164], ["Al", 0.5434, 0.4649, 0.4977], ["O", 0.634, 0.0559, 0.8733], ["O", 0.7918, 0.0884, 0.3442], ["Ba", 0.734, 0.8741, 0.9523], ["O", 0.5071, 0.5571, 0.6067], ["O", 0.1746, 0.6418, 0.1087], ["O", 0.4248, 0.9712, 0.8386], ["O", 0.9361, 0.4514, 0.282], ["Al", 0.8399, 0.0351, 0.4654], ["Ba", 0.9201, 0.0205, 0.1873], ["O", 0.1286, 0.5489, 0.6693], ["O", 0.8338, 0.7631, 0.6894], ["O", 0.0246, 0.2056, 0.2247], ["Ba", 0.4459, 0.3411, 0.9785], ["O", 0.5725, 0.1202, 0.2108], ["O", 0.3686, 0.1542, 0.0949], ["Ba", 0.9042, 0.3425, 0.1062], ["Ba", 0.6519, 0.7024, 0.5476], ["Ba", 0.6286, 0.3788, 0.7713], ["O", 0.4557, 0.8634, 0.2593], ["O", 0.9829, 0.0424, 0.4682], ["O", 0.2799, 0.4268, 0.0588], ["O", 0.2583, 0.9547, 0.21]]}, "run_times": ["r²SCAN and HSE06 on the channel's crystal in our DFT code (4 atoms): 11 s on 16 vCPUs (Intel Xeon).", "melt and quench of the insulator on the channel with PET-MAD, 10 runs (285 atoms): 631 to 1,203 s each on 16 vCPUs (AMD EPYC, Intel Xeon).", "r²SCAN relaxation of the stack in our DFT code, 10 runs (375 atoms): 346 to 986 s each on 16 vCPUs (AMD EPYC, Intel Xeon).", "melt, quench and vibrations of the glass with PET-MAD, on its energy's gradient, 6 runs (108 atoms): 2,000 to 3,455 s each on 4 vCPUs (AMD EPYC, Intel Xeon).", "r²SCAN relaxation of the glass in our DFT code, 6 runs (108 atoms): 243 to 555 s each on 16 vCPUs (AMD EPYC, Intel Xeon).", "levels of the glass in our DFT code, once with HSE06 and twice with dielectric-dependent PBE0, 6 runs (108 atoms): 201 to 757 s each on 16 vCPUs (AMD EPYC, Intel Xeon)."]}